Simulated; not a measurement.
{"formula": "HfS2", "space_group": "P-3m1", "property": "phonon spectrum", "method": {"name": "harmonic phonons by finite displacements in r²SCAN+rVV10", "program": "The DFT code for the forces and phonopy 4.13 for the interpolation, with our own scripts for the force constants and sums", "known_error": "In our tests of r²SCAN on insulators without moments, the highest optical frequency at Γ, without any longitudinal shift, was typically 1.3% from the measured one (91 crystals) and the entropy at 298 K 1.2% (62), with nine in ten within about 6 and 4%, but one soft polar mode was 30% too low."}, "notes": ["The force constants are from frozen waves at 13 distinct wavevectors, on a superlattice that is at least 14 Å across.", "The LO–TO splitting is from Born charges and ε∞ found by perturbation theory with r²SCAN.", "The sums over the modes are given whether or not the crystal survives to each temperature, and leave out anharmonicity and thermal expansion.", "An instability between the calculated wavevectors could be missed, as could a weak one to a uniform strain.", "The Debye temperature is that of a Debye spectrum with the same mean frequency, and can lie far from the usual one, which rests on the sound waves.", "The dispersion's lines are in the reciprocal axes of the conventional cell, and run from Γ up to the wave that doubles the primitive cell. A point with * is interpolated, which is least sure for the lowest branches, and can make a real mode imaginary. At ζ = 0 the longitudinal modes have their shift for that direction.", "The values leave out spin–orbit coupling.", "The remaining notes are on the crystal's structure and ground state.", "A crystal with this formula and space group has been made, but this one began from another, predicted structure, and needn't have the same arrangement of atoms.", "The gap in r²SCAN+rVV10 is typically 20 to 30% too narrow, by our tests."], "caution": "The crystal's structure or ground state is in some doubt; see the notes after the results.", "structure": {"cell": {"a": 3.63, "c": 5.88}, "sites": [["Hf", "1a", 0, 0, 0], ["S", "2d", "1/3", "2/3", 0.2446]], "relaxed_in": "r²SCAN+rVV10", "starting_structure": "a guess, made by putting other elements into another crystal's structure, and relaxing or resizing it with learned potentials"}, "values": {"has_imaginary_modes": false, "highest_frequency_cm-1": 341, "optical_frequencies_at_gamma_cm-1": [158, 158, 264, 264, 310, 335], "frequencies_at_zone_boundary_cm-1": {"A": [23, 23, 45, 163, 163, 262, 262, 327, 334], "L": [58, 83, 151, 215, 254, 262, 287, 308, 340], "M": [60, 83, 154, 217, 251, 266, 286, 312, 337]}, "dispersion_cm-1": {"(ζ, 0, 0)": {"ζ = 0": [0, 0, 0, 158, 264, 264, 310, 315, 335], "ζ = 1/8*": [22, 41, 68, 170, 262, 262, 306, 317, 332], "ζ = 1/4": [44, 64, 115, 194, 256, 257, 298, 323, 327], "ζ = 3/8*": [58, 78, 143, 210, 255, 258, 291, 315, 336], "ζ = 1/2": [60, 83, 154, 217, 251, 266, 286, 312, 337]}, "(ζ, ζ, 0)": {"ζ = 0": [0, 0, 0, 158, 264, 264, 310, 315, 335], "ζ = 1/6*": [48, 76, 124, 215, 252, 258, 301, 318, 323], "ζ = 1/4": [57, 107, 146, 245, 253, 261, 301, 308, 328], "ζ = 1/3*": [57, 138, 138, 248, 262, 262, 303, 303, 334], "ζ = 1/2": [60, 83, 154, 217, 251, 266, 286, 312, 337]}, "(0, 0, ζ)": {"ζ = 0": [0, 0, 0, 158, 158, 264, 264, 329, 335], "ζ = 1/8*": [9, 9, 17, 159, 159, 264, 264, 329, 335], "ζ = 1/4": [17, 17, 32, 161, 161, 263, 263, 328, 334], "ζ = 3/8*": [21, 21, 42, 162, 162, 262, 262, 328, 334], "ζ = 1/2": [23, 23, 45, 163, 163, 262, 262, 327, 334]}}, "density_of_states": {"bin_width_cm-1": 20, "percent_of_modes": [0, 2, 11, 4, 5, 3, 3, 5, 1, 2, 4, 3, 19, 6, 7, 12, 13, 0]}, "mean_frequency_cm-1": 214, "mean_frequency_by_element_cm-1": {"Hf": 112, "S": 265}, "debye_temperature_of_the_mean_frequency_K": 411, "widest_gap_cm-1": 0, "zero_point_energy_meV_per_atom": 39.9, "vibrational_free_energy_meV_per_atom": {"50 K": 39, "100 K": 36, "200 K": 20, "298 K": -6, "600 K": -127, "1000 K": -346}, "vibrational_entropy_J_per_K_mol_atoms": {"50 K": 3.6, "100 K": 9.6, "200 K": 21.0, "298 K": 29.5, "600 K": 46.0, "1000 K": 58.6}, "isochoric_heat_capacity_J_per_K_mol_atoms": {"50 K": 5.6, "100 K": 12.4, "200 K": 20.0, "298 K": 22.5, "600 K": 24.3, "1000 K": 24.7}, "isochoric_specific_heat_at_298_K_J_per_g_K": 0.278, "mean_on_site_force_constant_N_per_m": {"Hf": 190, "S": 140}, "rms_displacement_along_one_axis_at_298_K_Å": {"Hf": 0.093, "S": 0.09}, "rms_displacement_along_one_axis_at_0_K_Å": {"Hf": 0.034, "S": 0.048}, "rms_displacement_by_axis_at_298_K_Å": {"Hf": {"c": 0.121, "perpendicular to c": 0.075}, "S": {"c": 0.099, "perpendicular to c": 0.085}}}, "measured": ["Measured: highest zone-centre phonon 338 cm⁻¹ (Raman at room temperature)."], "ground_state": {"method": "r²SCAN+rVV10", "program": "dft", "energy_above_hull_meV_per_atom": 0, "magnetic_order": "none"}, "notes_on_the_results": {"notes": ["The optical frequencies at Γ are without the shift of the longitudinal modes, which takes none above the highest.", "The zone's boundary is listed only where a wave doubles the cell. The softest mode there has 76% of its kinetic energy on Hf and 24% on S, and moves the atoms mostly perpendicular to c.", "The spectrum has no gap wider than 6 cm⁻¹.", "The remaining notes are on the crystal's structure and ground state.", "The crystal's relaxation began in space group P-3m1 with 9 atoms in the primitive cell, and ended within 0.03 Å of a smaller cell in that group.", "Only estimates put some other structures of this formula higher, so one may still be lower. They rest on stored DFT results in the DFT code's r²SCAN, shifted by a fit to the scale of the DFT code's r²SCAN+rVV10. Only the shift depends on structures that a learned potential relaxed."]}, "run_times": {"this_property": ["r²SCAN+rVV10 single point, 5 runs (3 atoms, 576 k-points): 6 to 19 s each on 4 vCPUs (AMD EPYC), summing to 68 s.", "r²SCAN+rVV10 single point, 39 runs: from 8 s (6 atoms, 288 k-points) to 21 s (12 atoms, 144 k-points) on 16 vCPUs (AMD EPYC), summing to 9.8 min.", "r²SCAN DFPT permittivity and Born charges with their ground state (3 atoms, 288 k-points, further k-points of its own for the field's response): 17 s on 4 vCPUs (AMD EPYC).", "phonopy, phonon spectrum and thermal properties from given force constants (3 atoms): 2 s on 4 vCPUs (AMD EPYC).", "phonopy, phonon density of states from given force constants (3 atoms): 1 s on 4 vCPUs (Intel Xeon).", "phonopy, phonon dispersion from given force constants (3 atoms): 1 s on 4 vCPUs (Intel Xeon).", "Together these used 2.7 vCPU-hours."]}}